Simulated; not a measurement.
{"formula": "Sr3Fe2IrO9", "space_group": "C2/m", "property": "electric field gradients and quadrupole couplings", "method": {"name": "r²SCAN+U (U = 2.5 eV on Fe)", "program": "dft", "known_error": "These runs use the DFT code's usual PAW data, as the ground state did."}, "notes": ["The gradients are for atoms at rest. Vzz is the tensor's principal value of largest size. A coupling is the size of eQVzz/h, for the isotope's tabulated quadrupole moment Q (Stone, IAEA, INDC(NDS)-0833, 2021). A site's number counts its element's sites in the structure's order.", "Spin–orbit coupling is left out, which can move the gradients at and beside Ir. In our tests it moved some heavy elements' by next to nothing, and Bi's in Bi₂Se₃ by over half.", "The gradients are those of the magnetic state, whose order, uneven filling of the orbitals or slight distortion can give a site a gradient or an asymmetry that the structure's symmetry forbids. Where it makes a site's atoms differ, the largest is given. An NQR line leaves out the hyperfine field of that order, which would split it.", "The gradient at Ir depends on how its open d shell is filled, which spin–orbit coupling, left out here, can change. In our tests on four salts of Fe with nearly degenerate d orbitals, the splittings were mostly 1.6 to 3 times too large.", "The remaining notes are on the crystal's structure and ground state.", "The ground state's band edges weren't searched for again with spin–orbit coupling, so its gap with that may be too wide. The ground state's two gaps alone don't show whether spin–orbit coupling has inverted the bands.", "The magnetic orders were compared without spin–orbit coupling, which is strong on Ir, and can change which is lowest.", "r²SCAN+U can choose the wrong magnetic order, or give one to a crystal that really has none."], "caution": "Some of these results are doubtful; see the notes after them.", "values": {"sites": {"Sr1": {"Vzz_1e21_V_per_m2": 3.26, "asymmetry": 0.47, "isotope": "87Sr", "quadrupole_coupling_size_MHz": 24.1, "highest_NQR_line_MHz": 3.94}, "Sr2": {"Vzz_1e21_V_per_m2": -3.36, "asymmetry": 0.55, "isotope": "87Sr", "quadrupole_coupling_size_MHz": 24.8, "highest_NQR_line_MHz": 4.03}, "Fe1": {"Vzz_1e21_V_per_m2": -1.92, "asymmetry": 0.27}, "Fe2": {"Vzz_1e21_V_per_m2": -10.3, "asymmetry": 0.08}, "Fe3": {"Vzz_1e21_V_per_m2": 6.0, "asymmetry": 0.32}, "Ir": {"Vzz_1e21_V_per_m2": -2.69, "asymmetry": 0.89, "Vzz_axis": "at 15° to its shortest bond (to O)", "isotope": "191Ir", "quadrupole_coupling_size_MHz": 53.2, "highest_NQR_line_MHz": 29.9}, "O1": {"Vzz_1e21_V_per_m2": 5.0, "asymmetry": 0.06, "isotope": "17O", "quadrupole_coupling_size_MHz": 3.1, "highest_NQR_line_MHz": 0.929}, "O2": {"Vzz_1e21_V_per_m2": 5.29, "asymmetry": 0.33, "isotope": "17O", "quadrupole_coupling_size_MHz": 3.27, "highest_NQR_line_MHz": 0.962}, "O3": {"Vzz_1e21_V_per_m2": 5.65, "asymmetry": 0.25, "isotope": "17O", "quadrupole_coupling_size_MHz": 3.49, "highest_NQR_line_MHz": 1.04}, "O4": {"Vzz_1e21_V_per_m2": 8.67, "asymmetry": 0.06, "isotope": "17O", "quadrupole_coupling_size_MHz": 5.37, "highest_NQR_line_MHz": 1.61}, "O5": {"Vzz_1e21_V_per_m2": 8.96, "asymmetry": 0.0, "isotope": "17O", "quadrupole_coupling_size_MHz": 5.54, "highest_NQR_line_MHz": 1.66}, "O6": {"Vzz_1e21_V_per_m2": 9.5, "asymmetry": 0.01, "isotope": "17O", "quadrupole_coupling_size_MHz": 5.88, "highest_NQR_line_MHz": 1.76}, "O7": {"Vzz_1e21_V_per_m2": 9.2, "asymmetry": 0.12, "isotope": "17O", "quadrupole_coupling_size_MHz": 5.7, "highest_NQR_line_MHz": 1.7}, "O8": {"Vzz_1e21_V_per_m2": 9.34, "asymmetry": 0.03, "isotope": "17O", "quadrupole_coupling_size_MHz": 5.78, "highest_NQR_line_MHz": 1.73}}}, "structure": {"cell": {"a": 17.503, "b": 7.949, "c": 5.532, "beta": 108.12}, "sites": [["Sr", "4g", 0, 0.2383, 0], ["Sr", "8j", 0.1602, 0.2441, 0.6584], ["Fe", "2c", 0, 0, 0.5], ["Fe", "2d", 0, 0.5, 0.5], ["Fe", "4i", 0.1636, 0, 0.1606], ["Ir", "4i", 0.3314, 0, 0.8341], ["O", "4h", 0, 0.256, 0.5], ["O", "4i", 0.077, 0, 0.301], ["O", "4i", 0.0944, 0, 0.8212], ["O", "4i", 0.239, 0, 0.5379], ["O", "4i", 0.2667, 0, 0.0593], ["O", "4i", 0.4017, 0, 0.6262], ["O", "4i", 0.4258, 0, 0.1327], ["O", "8j", 0.1694, 0.2573, 0.1686]], "relaxed_in": "r²SCAN+U (U = 2.5 eV on Fe)", "starting_structure": "a guess, made by putting other elements into another crystal's structure, and relaxing or resizing it with learned potentials"}, "ground_state": {"method": "r²SCAN+U", "program": "dft", "energy_above_hull_meV_per_atom": 0, "magnetic_order": "antiferromagnetic"}, "notes_on_the_results": {"notes": ["By Löwdin's projections in the DFT code, Ir's d orbitals hold 6.57 electrons, and dxy + dx²−y² − (dxz + dyz)/2 − dz² is −0.01, with z along the axis of Vzz. These counts move charge from anions to cations, so they compare only between sites with like neighbours, and to about 0.03 electron. A positive imbalance makes Vzz more positive, but uneven p orbitals, which aren't counted, often outweigh it.", "The gradient at Ir is less sure than the known error says.", "Where the asymmetry is near 1, Vzz's sign and axis say little.", "The remaining notes are on the crystal's structure and ground state.", "The electrons with a U may settle in several states, and this is the lowest that a search found in this cell.", "The crystal has moments on Ir, which has no U, and in our tests on such compounds the gap in r²SCAN+U was typically a third of HSE06's."]}, "run_times": {"this_property": ["r²SCAN+U single point with electric field gradients (60 atoms, 60 k-points, spin-polarised): 46 s on 16 vCPUs (AMD EPYC).", "r²SCAN+U single point (60 atoms, 60 k-points, spin-polarised): 4.2 min on 16 vCPUs (AMD EPYC).", "Together these used 79 vCPU-minutes."]}}